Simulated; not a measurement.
{"formula": "Y2Co5Ge4", "space_group": "Fmmm", "property": "relaxed structure and formation energy", "method": {"name": "r²SCAN", "program": "dft", "known_error": "On magnetic metals in our tests, it missed measured formation enthalpies by 0.08 eV per atom and volumes by 2% on average. Its competing phases and elements may have used any of our builds. Put on one zero, their energies agreed within 0.13 meV per atom in nine of ten, but about one magnetic run in fifty ended in another state."}, "notes": ["A learned potential took the relaxation's first steps, and DFT finished it. No distortion of lower symmetry was looked for, except any that an order of spins or orbitals brings, so the crystal may be unstable against one.", "The hull is built from a list of measured and predicted phases of these elements, in the same method. Most of those were relaxed by a learned potential and then loosely by DFT, which in a few left the potential's cell as it was.", "In our tests the cohesive energies of 22 transition metals missed by 0.4 eV per atom on average, and a compound carries its elements' errors in proportion.", "The states at the Fermi level are averaged over about 0.1 eV.", "A label such as Co1 counts that element's sites, in the structure's order.", "The formation energy is relative to hcp Y (ferromagnetic in r²SCAN, unlike the real metal; the moments lower that metal by about 40 meV per Y atom), ferromagnetic fcc Co (lower in r²SCAN than its usual form) and diamond Ge.", "Our list of phases has no other structure of this formula, so none was compared.", "r²SCAN puts the magnetic metals Cr, Fe and Co too low in energy beside many of their compounds, so one that has been made can seem unstable, most of all where that element is among its competing phases. In our tests, the formation energies of CoSb, Co₂P, Zr₂Co, HfCo₂, FeGe, FeSi and Cr₃Si lay about 0.1 to 0.2 eV per atom above measured ones, but those of Pt's alloys with Cr or Fe (CrPt₃, FePt, FePt₃ and Fe₃Pt) lay about as far below.", "r²SCAN can give a metal moments that are too large, or that the real one lacks, and can choose the wrong order."], "caution": "Some of these results are doubtful; see the notes after them.", "values": {"formation_energy_eV_per_atom": -0.367, "energy_above_hull_meV_per_atom": 139, "cohesive_energy_eV_per_atom": 4.68, "band_gap_eV": 0.0, "states_at_fermi_level_per_eV_per_atom": 0.41, "unenhanced_sommerfeld_coefficient_mJ_per_K2_per_mol_of_atoms": 0.97, "density_g_per_cm3": 7.33, "volume_Å3_per_atom": 15.71, "magnetic_order": "antiferromagnetic", "kind_of_order_is_decided_in_this_method": false, "net_moment_μB_per_formula_unit": 0.0, "dimensions_of_bonding": 3, "is_polar": false, "nearest_neighbours_Å": {"Co–Ge": 2.28, "Y–Ge": 3.07}, "neighbours": {"Y": "8 Ge (4 at 3.07, 2 at 3.34 and 2 at 3.38 Å), 10 Co (4 at 3.14 and 6 at 3.27 Å) and 1 Y at 3.60 Å", "Co1": "4 Ge at 2.28 Å, 4 Co at 2.73 Å and 4 Y at 3.27 Å", "Co2": "4 Ge at 2.46 Å, 4 Co at 2.73 Å and 4 Y at 3.27 Å", "Co3": "4 Ge at 2.28 Å, 2 Co at 2.73 Å and 4 Y at 3.14 Å", "Ge": "5 Co (3 at 2.28 and 2 at 2.46 Å), 1 Ge at 2.78 Å and 4 Y (2 at 3.07, 1 at 3.34 and 1 at 3.38 Å) [2 more Ge at 3.35 Å]"}, "lowest_mixture_of_other_formulas": [{"formula": "YCo2Ge2", "space_group": "I4/mmm", "share_of_atoms": 0.909, "formation_energy_eV_per_atom": -0.557, "structure_is_from": "the Materials Project"}, {"formula": "Co", "share_of_atoms": 0.091}], "energy_above_that_mixture_meV_per_atom": 139}, "structure": {"cell": {"a": 5.469, "b": 9.454, "c": 13.368}, "sites": [["Y", "8i", 0, 0, 0.3654], ["Co", "4a", 0, 0, 0], ["Co", "8e", 0.25, 0.25, 0], ["Co", "8f", 0.25, 0.25, 0.25], ["Ge", "16m", 0, 0.1472, 0.1349]], "relaxed_in": "r²SCAN", "before_relaxation": {"source": "a calculated one from the Alexandria database", "space_group": "Fmmm", "cell": {"a": 5.379, "b": 9.264, "c": 13.849}, "sites": [["Y", "8i", 0, 0, 0.3704], ["Co", "4a", 0, 0, 0], ["Co", "8e", 0.25, 0.25, 0], ["Co", "8f", 0.25, 0.25, 0.25], ["Ge", "16m", 0, 0.1565, 0.1305]]}}, "notes_on_the_results": {"notes": ["The magnetic order is undecided, since the lowest states are too close to rank with confidence."]}, "run_times": {"relaxation_and_ground_state": ["The learned potential PET-OMat, first guess at the structure, which DFT may not use (11 atoms): 7 s on 4 vCPUs (Intel Xeon).", "r²SCAN single point, 9 runs (11 atoms): from 15 s (192 k-points, light settings) to 2.4 min (192 k-points, spin-polarised, light settings) on 4 vCPUs (Intel Xeon), summing to 8.3 min.", "r²SCAN single point, 15 runs (spin-polarised): from 13 s (11 atoms, 192 k-points, light settings) to 4.2 min (22 atoms, 108 k-points, light settings) on 16 vCPUs, summing to 23 min.", "r²SCAN relaxation (11 atoms, 245 k-points, spin-polarised, 6 steps): 5.5 min on 16 vCPUs (Intel Xeon).", "r²SCAN relaxation, 7 runs: from 18 s (11 atoms, 245 k-points, 6 steps) to 8.1 min (22 atoms, 120 k-points, spin-polarised, 10 steps) on 16 vCPUs (Intel Xeon), summing to 17 min.", "r²SCAN single point, 2 runs (22 atoms, 96 k-points, spin-polarised, light settings): 55 to 80 s each on 16 vCPUs.", "r²SCAN single point with band energies (22 atoms, 300 k-points, bands at 220 k-points, spin-polarised): 3.8 min on 16 vCPUs (Intel Xeon).", "Together these used 14 vCPU-hours."]}}